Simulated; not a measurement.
{"formula": "MnFeSe2", "space_group": "P-4m2", "property": "refractive index and optical absorption", "method": {"name": "r²SCAN+rVV10 by independent particles, moved to HSE06's gap, without excitons, local fields, phonons or spin–orbit coupling", "program": "dft", "known_error": "We have no test on magnets, and in our tests on 54 other crystals with direct gaps over 1.2 eV, it missed the refractive index measured below the gap by 3% on average."}, "notes": ["HSE06 can open a false gap in a magnetic chalcogenide, pnictide or intermetallic compound of V, Cr, Fe, Co or Ni that is really a metal, or make a real gap far too wide: in one of our tests three times the measured one.", "The onsets share the error of HSE06's gap. In our tests on 44 magnetic insulators of 3d metals, HSE06 missed the measured gap, mostly an edge of absorption, by 0.7 eV on average, and was usually too wide.", "The remaining notes are on the crystal's structure and ground state.", "r²SCAN's large moments can open a gap in a chalcogenide or pnictide of Fe, Co or Ni that is really a metal, as FeSe is, though a real gap may also be over twice as wide.", "r²SCAN+rVV10 can choose the wrong magnetic order, or give one to a crystal that really has none."], "caution": "Some of these results are doubtful; see the notes after them.", "values": {"refractive_index_at_long_wavelengths": 2.68, "electronic_permittivity": 7.19, "refractive_index_at_589_nm": 3.06, "refractive_index_at_589_nm_by_polarisation": {"across c": 3.26, "along c": 2.6}, "birefringence_at_long_wavelengths": 0.48, "birefringence_at_589_nm": 0.684, "abbe_number": null, "onset_of_direct_absorption_at_1_per_μm_eV": 1.98, "onset_above_band_gap_eV": 0.03, "onset_of_direct_absorption_at_10_per_μm_eV": 2.42, "direct_absorption_at_589_nm_per_μm": 3.2, "efficiency_of_an_ideal_solar_cell_0.5_μm_thick_by_direct_absorption_percent": 22.6}, "structure": {"cell": {"a": 3.998, "c": 5.512}, "sites": [["Mn", "1a", 0, 0, 0], ["Fe", "1b", 0.5, 0.5, 0], ["Se", "2g", 0, 0.5, 0.2641]], "relaxed_in": "r²SCAN+rVV10", "starting_structure": "a calculated one from the Alexandria database"}, "ground_state": {"method": "r²SCAN+rVV10", "program": "dft", "energy_above_hull_meV_per_atom": 87, "magnetic_order": "antiferromagnetic"}, "notes_on_the_results": {"notes": ["Every transition is moved up by 1.45 eV, which makes the least direct gap 1.95 eV, as in HSE06. That is also its band gap.", "The transition across r²SCAN+rVV10's least direct gap is weak: its Kane energy 2|p|²/m is 0.02 eV, as a mean over polarisations (0.03 across c and 0.00 along c). The first transition at that point whose mean Kane energy is 1 eV or more lies 2.77 eV higher.", "Some polarisation reaches 1 per μm at 1.96 eV, and at 2.04 eV all of them do, a spread of 0.08 eV. By axis, it is first reached at 1.97 eV across c and 2.04 eV along c.", "Up to 9 eV, the mean ε₂, smoothed by 0.1 eV, has peaks of 2.6 at 2.5 eV and 10 at 4.0 eV.", "Light of 589 nm lies above the direct gap, so the index there is the real part of a complex one, which we haven't tested and which can change fast with the wavelength. The mean index doesn't rise from 656 nm to 486, where it is 2.99 and 2.91, so it has no Abbe number.", "Sunlight (AM1.5G) offers 15.8 mA/cm² above the band gap of 1.95 eV, of which a film 500 nm thick on a mirror, with no reflection at its front, absorbs 14.9. With only the radiative loss of a perfect absorber with that gap, a film's efficiency would be 22.6%. That is as uncertain as the absorption near the edge.", "The shift exceeds the gap that it corrects, so the strength of the absorption near the edge is uncertain. Where that absorption is strong, the index is uncertain too, even at long wavelengths. In a magnet one shift for all transitions is crude, and those within an ion's own shell, which colour many such crystals, are missing. Its magnetic order, with its orbitals, has less symmetry than the given structure, and so adds to any difference between polarisations. Domains, or warmth, would average that part out. Local fields would lower the index and the absorption most for light polarised perpendicular to its layers. In our tests on four layered semiconductors, that index less the one within the layers was 0.2 to 0.6 too high, so a large birefringence may be half the real one, and a small one many times too small or of the wrong sign.", "The order of its spins splits polarisations that the given structure makes alike, so the spread of the onsets is unsure, and the birefringence may owe something to that order.", "The remaining notes are on the crystal's structure and ground state.", "The crystal's relaxation moved far from the starting structure.", "In its magnetic order, a distortion strains the crystal by up to 1.7% and shifts atoms by up to 0.07 Å, which is averaged out in the structure that is given."]}, "run_times": {"this_property": ["HSE06 single point with band energies (16 atoms, 24 k-points, bands at 5 k-points, spin-polarised): 74 s on 16 vCPUs (AMD EPYC).", "r²SCAN+rVV10 single point with independent-particle optics (16 atoms, 120 k-points, 60-point k-mesh for the optics, 233 bands, k·p interpolation between the k-points, spin-polarised): 1.7 min on 16 vCPUs (AMD EPYC).", "r²SCAN+rVV10 single point with independent-particle optics (16 atoms, 120 k-points, 1 k-point for the optics, 64 empty bands, spin-polarised): 53 s on 16 vCPUs (AMD EPYC).", "Together these used 61 vCPU-minutes."]}}